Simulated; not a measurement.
{"formula": "Cu2CdSnTe3S", "space_group": "Cm", "property": "point defect", "of": {"defect": "F on S's site"}, "method": {"name": "HSE06 supercell at one k-point, with the atoms held where r²SCAN+rVV10 left them after a search in PBEsol, and corrected for its size", "program": "VASP 6.6.1, with our DFT code for the band gap and the permittivities, and pydefect 0.10.1 for the correction"}, "notes": ["Charges from +1 to −1 were calculated, in a supercell of 48 atoms whose images lie 11.3 Å apart. There, at one mean-value k-point, away from Γ, VASP relaxed eleven defect structures with PBEsol, and then, with r²SCAN+rVV10, the best at each charge that the defect held. A relaxation stops, often at its first step in the second functional, once it is predicted to gain under 4 meV more in the first or 8 meV in the second, and that gain is counted. One that runs out of steps may have up to 50 meV left. The size correction (after Kumagai and Oba) uses a static permittivity of 12.5 to 14.3 by axis, from our DFT code's perturbation theory with r²SCAN. That functional gives this crystal a direct gap of only 0.22 eV, so the permittivity is a rough one, from a coarse k-mesh that avoids the points of high symmetry.", "Only the nearest neighbours are listed, so longer bonds may be left out.", "The remaining notes are on the crystal's structure and ground state.", "The ground state's two gaps alone don't show whether spin–orbit coupling has inverted the bands.", "r²SCAN+rVV10 puts Cu's and Ag's filled d levels too high, so such a compound's gap is typically 0.6 to 1.1 eV too narrow, and can close."], "caution": "Some of these results are doubtful; see the notes after them.", "values": {"host_band_gap_eV": 0.73}, "structure": {"cell": {"a": 8.544, "b": 8.569, "c": 7.3, "beta": 125.2}, "sites": [["Cu", "4b", 0, 0.2241, 0], ["Cd", "2a", 0.4687, 0, 0.4588], ["Sn", "2a", 0.0053, 0, 0.4693], ["Te", "2a", 0.6062, 0, 0.1873], ["Te", "4b", 0.1336, 0.25, 0.763], ["S", "2a", 0.101, 0, 0.2046]], "relaxed_in": "r²SCAN+rVV10", "starting_structure": "a calculated one from the Open Quantum Materials Database"}, "ground_state": {"method": "r²SCAN+rVV10", "program": "our DFT code", "energy_above_hull_meV_per_atom": 32, "magnetic_order": "none"}, "notes_on_the_results": {"notes": ["VASP then ran HSE06 on three of the defect's structures and on the perfect cell, with the atoms held. Those are the states that were stable in r²SCAN or might become so, and the hybrid hasn't tested any other charge. The valence-band top is the perfect cell's highest level, moved by r²SCAN's step from its k-point to the true top, and the gap of 0.7 eV is HSE06's by our DFT code. These values leave out spin–orbit coupling, which narrows the ground state's gap by 0.08 eV.", "As the Fermi level rises through the gap, the defect's charge seems to go from +1 to −1. (+1/−1) isn't settled: at a charge of 0, not every starting structure settled in the search for a distortion that traps its electron. Whatever that state's energy, the charges +1 and −1 cross 0.58 eV above the valence-band top and 0.14 eV below the conduction-band bottom, so the donor level is at least that deep. The charge of −1 may not be stable at all, since the state at a charge of 0 may lie lower.", "Counting from the valence-band top, the study from r²SCAN+rVV10's energies, in the same gap, has (+1/−1) at 0.44 eV.", "At a charge of +1, it has 1 Sn at 2.04 Å and 1 Cd at 2.37 Å, where S had 2 Cu at 2.28 Å, 1 Sn at 2.49 Å and 1 Cd at 2.57 Å (of which 2 Cu are now 3.61 to 3.70 Å away), and lies 0.9 Å off the site, and 2 Cu atoms have moved 0.8 to 0.9 Å away from the defect's site. At a charge of −1, it has 1 Cu at 2.08 Å, 1 Cd at 2.20 Å and 1 Sn at 2.58 Å, where S had 2 Cu at 2.28 Å, 1 Sn at 2.49 Å and 1 Cd at 2.57 Å (of which 1 Cu is now 3.84 Å away), and lies 1.1 Å off the site, and one Cu atom has moved 0.8 Å away from the defect's site.", "Not every starting structure settled in the search for a distortion that traps an electron at a charge of +1, so a lower state at a charge of 0 may have been missed.", "These further numbers aren't settled. By HSE06's own states, at +1, 0 and −1, (+1/0) lies 0.08 eV inside the conduction band."], "on_the_method": {"known_error": "Twenty donors' levels were 0.13 eV from measured ones on average, but the eight deeper than 0.1 eV were 0.3 off and the worst 1.2."}}, "run_times": {"this_property": ["Our DFT code, r²SCAN single point, 2 runs (8 atoms): 8 s (45 k-points) and 16 s (180 k-points) on 4 vCPUs (AMD EPYC).", "Our DFT code, r²SCAN single point with band energies (8 atoms, 5×5×5 k-mesh, bands at 172 k-points): 20 s on 16 vCPUs (AMD EPYC).", "Our DFT code, r²SCAN single point with band energies, 2 runs (8 atoms, 5×5×5 k-mesh): 13 s (bands at 10 k-points) and 15 s (bands at 15 k-points) on 4 vCPUs (AMD EPYC).", "Our DFT code, HSE06 single point with band energies, 2 runs (8 atoms, 75 k-points): 96 s (bands at 5 k-points) and 2.2 min (bands at 3 k-points) on 16 vCPUs.", "Our DFT code, HSE06 single point (8 atoms, 75 k-points): 1.9 min on 16 vCPUs (Intel Xeon).", "Our DFT code, r²SCAN single point with band energies (8 atoms, 100 k-points, bands at 4 k-points): 23 s on 4 vCPUs (Intel Xeon 6975P-C).", "Our DFT code, r²SCAN DFPT permittivity and Born charges with their ground state (8 atoms, 45 k-points): 7.6 min on 4 vCPUs (AMD EPYC 9R45).", "Our DFT code, r²SCAN DFPT Γ-point phonons with their ground state (8 atoms, 45 k-points): 41 min on 4 vCPUs (Intel Xeon 6975P-C).", "pydefect, finite-size charge corrections, 12 runs: 1 to 3 s each on 4 vCPUs (AMD EPYC), summing to 26 s.", "Its runs, timed or not, include those on the perfect crystal, and the semilocal search for the defect's structures."]}}